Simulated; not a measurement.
{"formula": "Fe3Sn", "space_group": "Pmmn", "property": "Bader charges", "method": {"name": "r²SCAN, with Bader's analysis of the density", "program": "our DFT code", "known_error": "In our tests on over 100 crystals, our DFT code's and VASP's mean charges of an element differed by 0.01 e in the median, and by about 0.3 e at most, in perchlorates, where our DFT code's match a calculation with all the electrons."}, "notes": ["Sites are numbered by element in the order of the structure's list, and are given only where an element's atoms differ by 0.05 e or more.", "A Bader charge is not an oxidation state: in a salt it's usually smaller, and in an alloy it also counts how the atoms share the space.", "Our own script averages the atoms' charges, and gives any maximum of the density on a bond between two like atoms of a non-metal or metalloid to those atoms.", "Electrons between the atoms, as in an electride, count as an atom's unless the density has a maximum there.", "The values leave out spin–orbit coupling.", "The remaining notes are on the crystal's structure and ground state.", "r²SCAN puts the magnetic metals Cr, Fe and Co too low in energy beside many of their compounds, so one that has been made can seem unstable, most of all where that element is among its competing phases. r²SCAN puts grey tin, the reference for Sn, about 0.1 eV per atom too far below white tin, the metal (against the real difference in Mehl et al., arXiv:2010.07168). So a metal's formation energy can be about 0.1 eV too high for each Sn atom, as our fit to measured intermetallics also finds, with a wide scatter. That changes its energy above the hull only where elemental Sn is a competing phase.", "r²SCAN can give a metal moments that are too large, or that the real one lacks, and can choose the wrong order."], "values": {"mean_charges_e": {"Fe": 0.04, "Sn": -0.13}, "charges_of_unlike_sites_e": {"Fe1": -0.03, "Fe2": 0.08}, "mean_basin_volumes_Å3": {"Fe": 12.6, "Sn": 18.9}}, "structure": {"origin_choice": 2, "cell": {"a": 4.385, "b": 5.364, "c": 4.815}, "sites": [["Fe", "2a", 0.25, 0.25, 0.2194], ["Fe", "4e", 0.25, 0.503, 0.646], ["Sn", "2b", 0.25, 0.75, 0.1424]], "relaxed_in": "r²SCAN", "starting_structure": "a guess, made by putting other elements into another crystal's structure, and relaxing or resizing it with learned potentials"}, "ground_state": {"method": "r²SCAN", "program": "our DFT code", "energy_above_hull_meV_per_atom": 115, "magnetic_order": "ferromagnetic"}, "notes_on_the_results": {"notes": ["The remaining notes are on the crystal's structure and ground state.", "Another structure of this formula, a measured one (COD 1538363) in space group P6_3/mmc, lies 50 meV per atom below the crystal."]}, "run_times": {"this_property": ["Our DFT code, r²SCAN single point with Bader charges (8 atoms, 784 k-points, spin-polarised): 39 s on 16 vCPUs (Intel Xeon)."]}}